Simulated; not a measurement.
{"formula": "Lu2(CN2)3", "space_group": "R-3c", "property": "orbital make-up of the electronic states", "method": {"name": "r²SCAN, with Löwdin's projections of the states", "program": "our DFT code", "known_error": "In our tests on 61 crystals, our DFT code and VASP agreed within 0.05 eV on a centre and 1 point on a share nine times in ten, but another choice of orbitals often changes a share by 10 to 60% of itself, and typically moves a centre by 0.1 eV, or by 0.3 for an early metal's d and 0.7 for a metal's p."}, "notes": ["Our DFT code projects the states on free atoms' orbitals, made orthogonal by Löwdin's method, and our own script averages over energy, so counts and shares are approximate.", "A shell's centre is the mean energy of the middle 80% of its filled states, over all its element's atoms, and its marks are the means around their 10% and 90% points. Its count includes its share of the bonds, so a formally empty shell has one too.", "What a shell has below the lowest energy that is counted, as in the 2s bands of N, O and F, is left out, so its count can be short.", "Energies are from the valence-band top, and states are counted down to −12 eV. A shell may have gaps between its marks, so its centre is a mean and needn't be a level. Weight in a distant band can pull a mark far out, and the centre too.", "The shares of the highest filled and the lowest empty state are means over any states that are degenerate with them. Those within 0.3 eV can differ, since a flatter band nearby can outweigh that state.", "The rest of the states lies in shells that aren't named, such as most elements' outer s, or in no orbital, as between the atoms. Most metals' empty p shells aren't projected on, so their neighbours' counts and shares take in part of that weight.", "The d shell of Lu is wide enough to take in part of the neighbours' states, so its weight in the filled states can be too high.", "r²SCAN puts Lu's filled 4f levels too high, so their centre is too shallow, and their share of the highest filled states can be too high.", "These states are calculated without spin–orbit coupling, which would split Lu 4f.", "The remaining notes are on the crystal's structure and ground state.", "The gap in r²SCAN is typically 20 to 30% too narrow, by our tests."], "values": {"filled_shells": {"Lu 5d": {"electrons_per_atom": 1.3, "centre_eV": -3.71, "lower_mark_eV": -6.3, "upper_mark_eV": -0.7}, "Lu 4f": {"electrons_per_atom": 14.0, "centre_eV": -2.63, "lower_mark_eV": -2.7, "upper_mark_eV": -2.5}, "C 2p": {"electrons_per_atom": 1.9, "centre_eV": -4.55, "lower_mark_eV": -5.4, "upper_mark_eV": -3.7}, "N 2p": {"electrons_per_atom": 3.9, "centre_eV": -3.1, "lower_mark_eV": -6.1, "upper_mark_eV": -0.3}}, "shares_within_0.3_eV_of_the_valence_band_top_percent": {"N 2p": 90, "Lu 5d": 4, "Lu 4f": 4, "C 2p": 1, "the rest": 2}, "shares_within_0.3_eV_of_the_conduction_band_bottom_percent": {"Lu 5d": 55, "C 2p": 29, "N 2p": 9, "the rest": 7}, "shares_of_the_highest_filled_state_percent": {"N 2p": 92, "Lu 4f": 5, "Lu 5d": 1, "the rest": 2}, "shares_of_the_lowest_empty_state_percent": {"Lu 5d": 60, "C 2p": 25, "N 2p": 7, "the rest": 8}}, "structure": {"cell": {"a": 6.269, "c": 29.46}, "sites": [["Lu", "12c", 0, 0, 0.1641], ["C", "18e", 0.2965, 0, 0.25], ["N", "36f", 0.0042, 0.4099, 0.9559]], "relaxed_in": "r²SCAN", "starting_structure": "a measured one from the Crystallography Open Database"}, "ground_state": {"method": "r²SCAN", "program": "our DFT code", "energy_above_hull_meV_per_atom": 0, "magnetic_order": "none"}, "run_times": {"this_property": ["Our DFT code, r²SCAN single point with density of states (22 atoms, 5×5×5 k-mesh, 11×11×11 k-mesh for the density of states): 35 s on 16 vCPUs (AMD EPYC)."]}}